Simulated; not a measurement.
{"formula": "Au2Sb3", "space_group": "R-3m", "property": "plasma frequency and Fermi velocity", "method": {"name": "r²SCAN+rVV10", "program": "The DFT code and BoltzTraP2 26.3.1", "known_error": "In our tests on 28 metals, its plasma frequencies missed the measured ones by 13% in the median and were mostly too high, most of all in the magnets Fe and FeSn, at 1.7 and 2.6 times the measured."}, "notes": ["BoltzTraP2 interpolated the bands from 1633 irreducible k-points. The sums over the Fermi surface are at 300 K, without spin–orbit coupling. The plasma frequency is Drude's, unscreened. All electrons are taken to have one mean free path λ, which isn't calculated. Correlations that make electrons heavier are left out."], "structure": {"cell": {"a": 4.105, "c": 49.197}, "sites": [["Au", "6c", 0, 0, 0.0512], ["Au", "6c", 0, 0, 0.1519], ["Sb", "6c", 0, 0, 0.2524], ["Sb", "6c", 0, 0, 0.3546], ["Sb", "6c", 0, 0, 0.4572]], "relaxed_in": "r²SCAN+rVV10", "starting_structure": "a calculated one, made by putting other elements into a structure from the Materials Project or the Crystallography Open Database and relaxing it with the learned potential PET-OMat"}, "values": {"plasma_frequency_eV": 7.04, "rms_fermi_velocity_1e5_m_per_s": 9.45, "resistivity_times_mean_free_path_1e-16_ohm_m2": 10.1, "lowest_plasma_frequency_eV": 6.32, "highest_plasma_frequency_eV": 7.38, "resistivity_times_mean_free_path_along_best_axis_1e-16_ohm_m2": 9.28, "resistivity_times_mean_free_path_along_worst_axis_1e-16_ohm_m2": 12.5}, "ground_state": {"method": "r²SCAN+rVV10", "program": "dft", "energy_above_hull_meV_per_atom": 35, "magnetic_order": "none"}, "notes_on_the_results": {"notes": ["The plasma frequency is 7.38 eV in the ab plane and 6.32 along c, with a root mean square of 7.04. On their own k-mesh, these sums have 0.51 states per eV and atom at the Fermi level.", "The resistivity times λ is 9.28 × 10⁻¹⁶ Ω m² in the ab plane and 12.5 along c, with a harmonic mean of 10.1."]}, "run_times": {"this_property": ["r²SCAN+rVV10 single point with band energies, 10 runs (10 atoms, 200 k-points): from 8 s (bands at 40 k-points) to 38 s (bands at 320 k-points) on 16 vCPUs, summing to 3.9 min.", "BoltzTraP2, band interpolation and Boltzmann transport, 5 runs (10 atoms, 11 bands): from 10 s (40 irreducible k-points) to 40 s (1,633 irreducible k-points) on 4 vCPUs (AMD EPYC), summing to 1.9 min.", "Together these used 69 vCPU-minutes."]}}